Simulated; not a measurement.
{"formula": "CaMgSiO4", "space_group": "Pnma", "property": "relaxed structure and ground state", "method": {"name": "r²SCAN+D4", "program": "dft", "in_general": "The crystal is relaxed with density functional theory in a plane-wave PAW code, using r²SCAN+D4, with spin. That is r²SCAN, a meta-GGA functional, with the D4 correction for dispersion forces. DFT starts from a learned potential's guess (PET-MAD or PET-OMat) where that lies near the starting structure, and from the starting structure too where the guess goes far. A few collinear magnetic orders are tried wherever a moment survives, and the relaxation keeps the starting symmetry unless such an order lowers it. All this is at 0 K, for perfectly ordered crystals, without zero-point energy, spin–orbit coupling or a Hubbard U. D4 adds an attraction between pairs of atoms, whose strength goes by their elements, their numbers of neighbours and their estimated charges, and a term for triples. For many elements the pairs' strength can change abruptly with the number of neighbours, which put steps of up to 40 meV per atom in the energies of their measured crystals as we scaled the cells. Such steps turned up with Be, Na, Mg, K, Ca, Cr, Mn, Fe, Co, Ni, Rb, Sr, Tc, Ru, Pd, In, Sn, Cs, Ba, Eu, Re, Os, Tl and Pb, though seldom with some of them. Smaller ones, of up to about 7 meV per atom, also turned up with some of the other elements, most often Mo and W."}, "notes": ["The dispersion term of r²SCAN+D4 can change abruptly with an atom's number of neighbours. As we scaled measured crystals' cells, this put steps of up to 29 meV per atom in the energies of some with Mg, and of up to 25 meV per atom in the energies of some with Ca. We didn't check this crystal or its elements' references for such a step. One could make its cell and energy wrong."], "values": {"volume_Å3_per_atom": 12.04, "density_g_per_cm3": 3.08, "formation_energy_eV_per_atom": -3.255, "band_gap_eV": 5.51, "least_direct_gap_eV": 5.51, "magnetic_order": "none"}, "structure": {"cell": {"a": 11.049, "b": 6.35, "c": 4.804}, "sites": [["Ca", "4c", 0.2238, 0.25, 0.477], ["Mg", "4a", 0, 0, 0], ["Si", "4c", 0.4193, 0.25, 0.9109], ["O", "4c", 0.0522, 0.25, 0.7479], ["O", "4c", 0.4232, 0.25, 0.2473], ["O", "8d", 0.1471, 0.5445, 0.272]], "relaxed_in": "r²SCAN+D4", "starting_structure": "a measured one from the Crystallography Open Database", "before_relaxation": {"space_group": "Pnma", "cell": {"a": 11.11, "b": 6.389, "c": 4.828}, "sites": [["Ca", "4c", 0.2232, 0.25, 0.4775], ["Mg", "4a", 0, 0, 0], ["Si", "4c", 0.4184, 0.25, 0.911], ["O", "4c", 0.051, 0.25, 0.746], ["O", "4c", 0.4223, 0.25, 0.2457], ["O", "8d", 0.1475, 0.5457, 0.2733]]}}, "measured": ["Measured at an unlisted temperature: a = 11.110 Å, b = 6.389 Å and c = 4.828 Å (Pilati et al., Acta Crystallographica B, 1995; COD 2101344). The relaxed volume is 1.6% smaller. In the measured cell, the relaxed fractional coordinates put every atom within 0.02 Å of its measured place."], "notes_on_the_results": {"notes": ["Relaxed CaMgSiO₄: space group Pnma, 28 atoms in the primitive cell, 12.04 Å³ per atom, 3.08 g/cm³", "Neighbours: Ca has 6 O at 2.28 to 2.46 Å [CaO₆ octahedron, angles 66 to 110°]. Mg has 6 O (2 at 2.08, 2 at 2.10 and 2 at 2.17 Å) [MgO₆ octahedron, angles 76 to 104°]. Si has 4 O (1 at 1.62, 2 at 1.64 and 1 at 1.65 Å) [SiO₄ tetrahedron, angles 102 to 116°]. O1 has 1 Si at 1.65 Å, 2 Mg at 2.08 Å and 1 Ca at 2.30 Å. O2 has 1 Si at 1.62 Å, 2 Mg at 2.17 Å and 1 Ca at 2.46 Å. O3 has 1 Si at 1.64 Å, 1 Mg at 2.10 Å and 2 Ca at 2.28 and 2.40 Å. The shortest Mg–Si distance is 2.69 Å, Ca–Si 3.00 Å, Mg–Mg 3.17 Å, Ca–Mg 3.44 Å and Si–Si 3.74 Å.", "Formation energy: −3.255 eV per atom, from fcc Ca (space group Fm-3m), hcp Mg (space group P6_3/mmc), Si (space group Fd-3m) and O₂ molecules.", "Magnetism: no moments survive from a start with parallel spins.", "Band gap (r²SCAN+D4): 5.51 eV, direct, at Γ."]}, "run_times": {"this_calculation": ["r²SCAN+D4 single point (28 atoms, 24 k-points, spin-polarised): 38 s on 4 vCPUs (Intel Xeon).", "r²SCAN+D4 single point (28 atoms, 120 k-points): 7 s on 16 vCPUs (AMD EPYC).", "r²SCAN+D4 relaxation (28 atoms, 24 k-points, 5 steps): 6 s on 16 vCPUs (AMD EPYC).", "r²SCAN+D4 single point with band energies (28 atoms, 24 k-points, bands at 67 k-points): 13 s on 16 vCPUs (AMD EPYC).", "r²SCAN+D4 single point with band energies (28 atoms, 24 k-points, bands at 4 k-points): 15 s on 4 vCPUs (Intel Xeon).", "Together these used 10 vCPU-minutes."]}}